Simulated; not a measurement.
{"property": "binding energies and charge levels of a defect pair", "host": "bixbyite Sc₂O₃", "formula": "Sc2O3", "space_group": "Ia-3", "defect": "Zr on a site of Sc next to a vacancy of Sc", "symbol": "Zr_Sc–v_Sc", "method": "The defects' values and the gaps are calculated by DFT, and not measured. The main ones are the hybrid HSE06's, with PBE0's and r²SCAN's beside them where those were obtained. The program is the DFT code (and for some runs version 0.2.0), a plane-wave PAW code, at 420 eV, with one mean-value k-point in each supercell. In every functional the cell is held at r²SCAN's lattice, and the host's sites and the distances between them are r²SCAN's. At each charge r²SCAN relaxed many starts in the small cell (sites, bonds made or broken, spins and random moves), and the best of those in the main cell. HSE06 then relaxed the best few at the charges that might be stable, with further starts where a carrier might settle on one atom. PBE0, whose gap is wider, relaxed HSE06's lowest states again. Charged cells have Kumagai and Oba's correction (Phys. Rev. B 89, 195205), by our own code, with the static permittivity. Band edges are the perfect crystal's in the same functional, a hybrid's from a coarse mesh plus r²SCAN's change to a fine one, and they aren't shifted to the measured gap. As a check of the size, r²SCAN's lowest structures were relaxed again in the large cell. There is no spin–orbit coupling, dispersion term or vibrational energy. Each run's spin is collinear and fixed. Open shells with no net spin were tried only on dangling bonds in a covalent crystal, or where some moments had turned over by themselves. Holes on separate anions were mostly tried only with parallel spins, so their net spin is undecided.", "known_error": "Against 60 measured levels of pairs, most of them in Si and none a deep one in an oxide, this method's HSE06 missed by 0.09 eV on average and by at most 0.42, so close levels or spins may be in the wrong order, and 14 of the 60 came out metastable or at or beyond a band's edge. Against 18 measured binding energies HSE06 missed by 0.21 eV on average and by at most 0.74, nearly always binding too strongly. Other functionals' values weren't checked against measurements. Levels in wide-gap oxides and nitrides are probably less sure, since they move with the share of exact exchange. The large cell moved about 95% of r²SCAN's levels and bindings by 0.09 eV or less, though it tends to move a layered host's further. Searching 61 defects again, with three times the random moves, found a lower state in HSE06 for 5 of them, by 0.2 to 0.5 eV, and at 7 of 183 stable charges.", "definitions": "The two parts are nearest neighbours of their kinds of site, and an interstitial lies beside its partner or on an atom beside it. A binding energy is the separate parts' energy less the pair's, so it's positive where they attract. At a fixed charge the parts share it in the cheapest way that their counted states allow, which may leave a hole (h⁺) or an electron (e⁻) to the crystal. At a given Fermi level each has its own stable charge, and electrons come and go at that level. A neutral defect is the lowest of its neutral state and its charged ones with their carriers given to the crystal, at the band's edge or self-trapped. Each charge has the lowest sites, shape and spin that were found for it, so a level may join states on unlike sites. Levels are thermodynamic. Stable charges, structures and unlabelled values are HSE06's. A level at or just beyond an edge is of a localised state, and may lie inside the real gap, above all where HSE06's is too narrow. Another functional's values are for the same charges, from its own valence band, and may lie outside its own gap. They're left out where no such state was obtained in it, or its lowest isn't counted. A state isn't counted if a carrier has over 30% of its weight spread on the far half of the atoms, so shallow, hydrogen-like levels are missing, and such a donor or acceptor shows as charged across the gap. Nor is one in which the host breaks down at an extreme charge, by joining its anions with more holes than the parts bring or by further atoms leaving their sites, though most that have a milder charge's shape do count, as do most pairs with v_O at +2. Such states weren't searched in full. A state's energy is its cell's less the perfect cell's, with its electrons exchanged at the valence band's top and no reservoir for its atoms. Its nearest atoms are in Å from its middle. An atom's moment is the spin in its share of the cell, which can be a neighbour's dangling bond's. A small v is a vacancy.", "notes_with_values_in_HSE06_unless_they_name_another_method": ["Some of these results are doubtful; see the notes after them."], "band_gap_eV": {"HSE06": 5.7, "PBE0": 6.45, "r2SCAN": 4.44}, "binding_energies": {"at_fixed_charge": [{"reaction": "Zr_Sc(+1) + v_Sc(+1) → Zr_Sc–v_Sc(+2)", "binding_eV": {"HSE06": 0.17, "PBE0": 0.17, "r2SCAN": 0.14, "r2SCAN_in_the_large_cell": 0.17}}, {"reaction": "Zr_Sc(+1) + v_Sc(0) → Zr_Sc–v_Sc(+1)", "binding_eV": {"HSE06": 0.38, "PBE0": 0.38, "r2SCAN": 0.37, "r2SCAN_in_the_large_cell": 0.39}}, {"reaction": "Zr_Sc(+1) + v_Sc(-3) → Zr_Sc–v_Sc(-2)", "binding_eV": {"HSE06": 0.99, "PBE0": 1.0, "r2SCAN": 0.97, "r2SCAN_in_the_large_cell": 0.98}}], "by_fermi_level_in_HSE06": [{"fermi_level": "the host's own trapped hole's", "reaction": "Zr_Sc(+1) + v_Sc(+2) + e⁻ → Zr_Sc–v_Sc(+2)", "doubt": "Undecided, since in HSE06 it would move by -0.7 eV with the rearranged states that aren't counted.", "binding_eV": {"HSE06": -0.33}}, {"fermi_level": "mid-gap", "reaction": "Zr_Sc(+1) + v_Sc(-3) → Zr_Sc–v_Sc(-2)", "binding_eV": {"HSE06": 0.99}}, {"fermi_level": "the conduction band's bottom", "reaction": "Zr_Sc(-1) + v_Sc(-3) → Zr_Sc–v_Sc(-2) + 2 e⁻", "binding_eV": {"HSE06": 0.02}}], "between_neutral_defects_in_HSE06": {"binding_eV": {"HSE06": 3.78}, "with_their_carriers_in_the_crystal": []}}, "stable_charges_in_HSE06": [2, 1, -2], "charge_transition_levels": [{"transition": "(+2/+1)", "above_valence_band_eV": {"HSE06": 0.68, "PBE0": 1.06, "r2SCAN": 0.02, "r2SCAN_in_the_large_cell": 0.03}, "below_conduction_band_in_HSE06_eV": 5.02}, {"transition": "(+1/-2)", "above_valence_band_eV": {"HSE06": 1.57, "PBE0": 1.95, "r2SCAN": 0.76, "r2SCAN_in_the_large_cell": 0.78}, "below_conduction_band_in_HSE06_eV": 4.13}], "levels_of_metastable_charges_between": [{"transition": "(+1/0)", "above_valence_band_eV": {"HSE06": 1.84, "r2SCAN": 1.04}, "below_conduction_band_in_HSE06_eV": 3.86}, {"transition": "(0/-1)", "above_valence_band_eV": {"HSE06": 1.58, "r2SCAN": 0.65}, "below_conduction_band_in_HSE06_eV": 4.12}, {"transition": "(-1/-2)", "above_valence_band_eV": {"HSE06": 1.3, "r2SCAN": 0.6}, "below_conduction_band_in_HSE06_eV": 4.4}], "levels_at_or_just_beyond_an_edge_in_HSE06": [{"transition": "(-2/-4)", "above_valence_band_eV": {"HSE06": 5.8, "PBE0": 6.19, "r2SCAN": 4.95, "r2SCAN_in_the_large_cell": 4.94}, "below_conduction_band_in_HSE06_eV": -0.1, "below_conduction_band_in_PBE0_eV": 0.26}], "parts_alone": {"Zr_Sc": {"stable_charges_in_HSE06": [1, -1], "charge_transition_levels": [{"transition": "(+1/-1)", "above_valence_band_eV": {"HSE06": 5.21, "PBE0": 5.6, "r2SCAN": 4.38, "r2SCAN_in_the_large_cell": 4.37}, "below_conduction_band_in_HSE06_eV": 0.48}], "levels_of_metastable_charges_between": [{"transition": "(+1/0)", "above_valence_band_eV": {"HSE06": 5.24, "PBE0": 5.62, "r2SCAN": 4.38, "r2SCAN_in_the_large_cell": 4.37}, "below_conduction_band_in_HSE06_eV": 0.46}, {"transition": "(0/-1)", "above_valence_band_eV": {"HSE06": 5.19, "PBE0": 5.57, "r2SCAN": 4.38, "r2SCAN_in_the_large_cell": 4.37}, "below_conduction_band_in_HSE06_eV": 0.51}]}, "v_Sc": {"stable_charges_in_HSE06": [2, 1, 0, -3], "charge_transition_levels": [{"transition": "(+2/+1)", "above_valence_band_eV": {"HSE06": 0.69, "PBE0": 1.07, "r2SCAN": 0.02, "r2SCAN_in_the_large_cell": 0.03}, "below_conduction_band_in_HSE06_eV": 5.01}, {"transition": "(+1/0)", "above_valence_band_eV": {"HSE06": 0.89, "PBE0": 1.27, "r2SCAN": 0.24, "r2SCAN_in_the_large_cell": 0.25}, "below_conduction_band_in_HSE06_eV": 4.8}, {"transition": "(0/-3)", "above_valence_band_eV": {"HSE06": 1.77, "PBE0": 2.15, "r2SCAN": 0.96, "r2SCAN_in_the_large_cell": 0.98}, "below_conduction_band_in_HSE06_eV": 3.92}], "levels_of_metastable_charges_between": [{"transition": "(0/-1)", "above_valence_band_eV": {"HSE06": 2.01, "PBE0": 2.39, "r2SCAN": 1.21, "r2SCAN_in_the_large_cell": 1.21}, "below_conduction_band_in_HSE06_eV": 3.69}, {"transition": "(-1/-2)", "above_valence_band_eV": {"HSE06": 1.84, "PBE0": 2.22, "r2SCAN": 0.92, "r2SCAN_in_the_large_cell": 0.94}, "below_conduction_band_in_HSE06_eV": 3.85}, {"transition": "(-2/-3)", "above_valence_band_eV": {"HSE06": 1.47, "PBE0": 1.85, "r2SCAN": 0.76, "r2SCAN_in_the_large_cell": 0.78}, "below_conduction_band_in_HSE06_eV": 4.23}]}}, "states": [{"method": "HSE06", "charge": 2, "stable_for_fermi_levels_eV": [0.0, 0.68], "net_spin_μB": 2, "structure": "One Zr lies on a 6-fold site of Sc, with 6 O at 2.01 to 2.21 Å. A 6-fold site of Sc is empty, 3.14 Å from the Zr. Of the host's other atoms, these have drawn together: O–O from 2.84 to 1.30 Å. Of the host's other atoms, these have drawn apart: Sc–O from 2.16 to 3.08 Å and Sc–O from 2.16 to 3.05 Å. Its largest moments, in μB, are 0.85 on O, 0.49 on O and 0.46 on O.", "energy_eV": {"HSE06": 94.971}, "of_which_Kumagai_Oba_correction_eV": 0.146, "nearest_atoms": ["Zr 0.18 -1.02 -1.18", "O -0.64 2.74 0.76", "O 0.33 2.73 1.63", "O -1.43 -0.15 -0.33", "O 1.54 0.16 -0.18", "O 0.88 -2.38 0.25", "O 0.87 0.20 -2.76", "O -1.33 -2.03 -2.34", "O 1.33 -2.46 -2.41", "O 1.04 -0.21 2.73", "O -1.90 0.15 2.60"], "next_state_found": {"method": "HSE06", "higher_by_eV": {"HSE06": 0.06}, "net_spin_μB": 2, "structure": "One Zr lies on a 6-fold site of Sc, with 6 O at 2.03 to 2.20 Å. A 6-fold site of Sc is empty, 3.15 Å from the Zr. Of the host's other atoms, these have drawn together: O–O from 2.84 to 1.30 Å. Of the host's other atoms, these have drawn apart: Sc–O from 2.16 to 3.06 Å and Sc–O from 2.16 to 3.05 Å. Its largest moments, in μB, are 0.89 on O, 0.48 on O and 0.47 on O."}}, {"method": "HSE06", "charge": 1, "stable_for_fermi_levels_eV": [0.68, 1.57], "net_spin_μB": 1, "structure": "One Zr lies on a 6-fold site of Sc, with 6 O at 2.02 to 2.21 Å. A 6-fold site of Sc is empty, 3.14 Å from the Zr. Of the host's other atoms, these have drawn together: O–O from 2.84 to 1.30 Å. Of the host's other atoms, these have drawn apart: Sc–O from 2.16 to 3.07 Å and Sc–O from 2.16 to 3.07 Å. Its largest moments, in μB, are 0.48 on O and 0.47 on O.", "energy_eV": {"HSE06": 95.649}, "of_which_Kumagai_Oba_correction_eV": -0.025, "nearest_atoms": ["Zr 0.19 -1.01 -1.19", "O -0.68 2.75 0.75", "O 0.30 2.75 1.62", "O -1.43 -0.15 -0.34", "O 1.56 0.15 -0.24", "O 0.86 -2.38 0.24", "O 0.86 0.20 -2.79", "O -1.34 -2.03 -2.35", "O 1.33 -2.46 -2.41", "O 1.09 -0.15 2.70", "O -1.93 0.15 2.61"], "next_state_found": {"method": "HSE06", "higher_by_eV": {"HSE06": 0.19}, "net_spin_μB": 1, "structure": "One Zr lies on a 6-fold site of Sc, with 6 O at 1.97 to 2.17 Å. A 6-fold site of Sc is empty, 3.76 Å from the Zr. Of the host's other atoms, these have drawn together: O–O from 2.84 to 1.30 Å. Of the host's other atoms, these have drawn apart: Sc–O from 2.16 to 3.07 Å and Sc–O from 2.16 to 3.06 Å. Its largest moments, in μB, are 0.47 on O and 0.47 on O."}}, {"method": "HSE06", "charge": 0, "stable_for_fermi_levels_eV": null, "net_spin_μB": 0, "structure": "One Zr lies on a 6-fold site of Sc, with 6 O at 2.01 to 2.21 Å. A 6-fold site of Sc is empty, 3.16 Å from the Zr. Of the host's other atoms, these have drawn together: O–O from 2.84 to 1.46 Å. Of the host's other atoms, these have drawn apart: Sc–O from 2.16 to 2.99 Å and Sc–O from 2.16 to 3.00 Å.", "energy_eV": {"HSE06": 97.484}, "of_which_Kumagai_Oba_correction_eV": 0}, {"method": "HSE06", "charge": -1, "stable_for_fermi_levels_eV": null, "net_spin_μB": 1, "structure": "One Zr lies on a 6-fold site of Sc, with 6 O at 1.97 to 2.20 Å. A 6-fold site of Sc is empty, 3.16 Å from the Zr. Its largest moments, in μB, are 0.86 on O.", "energy_eV": {"HSE06": 99.061}, "of_which_Kumagai_Oba_correction_eV": 0.226}, {"method": "HSE06", "charge": -2, "stable_for_fermi_levels_eV": [1.57, 5.7], "net_spin_μB": 0, "structure": "One Zr lies on a 6-fold site of Sc, with 6 O at 1.97 to 2.20 Å. A 6-fold site of Sc is empty, 3.17 Å from the Zr.", "energy_eV": {"HSE06": 100.358}, "of_which_Kumagai_Oba_correction_eV": 0.627, "nearest_atoms": ["Zr 1.04 -0.01 -1.20", "O 0.53 1.40 0.07", "O 0.11 -1.56 -0.22", "O 2.64 -0.88 -0.19", "O 2.57 0.92 -2.34", "O 0.34 -1.26 -2.83", "O -0.11 1.37 -2.46", "O -2.61 -1.40 2.33", "O -2.17 1.59 2.61", "O -2.44 1.15 -0.39", "O 0.38 -1.13 2.77"], "next_state_found": {"method": "HSE06", "higher_by_eV": {"HSE06": 0.23}, "net_spin_μB": 0, "structure": "One Zr lies on a 6-fold site of Sc, with 6 O at 1.97 to 2.20 Å. A 6-fold site of Sc is empty, 3.71 Å from the Zr."}}, {"method": "HSE06", "charge": -3, "stable_for_fermi_levels_eV": null, "net_spin_μB": 1, "structure": "One Zr lies on a 6-fold site of Sc, with 6 O at 2.05 to 2.23 Å. A 6-fold site of Sc is empty, 3.27 Å from the Zr. Its largest moments, in μB, are 0.20 on Zr.", "energy_eV": {"HSE06": 106.182}, "of_which_Kumagai_Oba_correction_eV": 1.181}, {"method": "HSE06", "charge": -4, "stable_for_fermi_levels_eV": null, "net_spin_μB": 0, "structure": "One Zr lies on a 6-fold site of Sc, with 6 O at 2.07 to 2.26 Å. A 6-fold site of Sc is empty, 3.35 Å from the Zr.", "energy_eV": {"HSE06": 111.957}, "of_which_Kumagai_Oba_correction_eV": 1.898}, {"method": "HSE06", "charge": -5, "stable_for_fermi_levels_eV": null, "net_spin_μB": 1, "structure": "One Zr lies on a 6-fold site of Sc, with 6 O at 2.00 to 2.42 Å. A 6-fold site of Sc is empty, 3.18 Å from the Zr. No atom near it has a moment of 0.1 μB.", "energy_eV": {"HSE06": 118.488}, "of_which_Kumagai_Oba_correction_eV": 2.756}, {"method": "HSE06", "charge": -6, "stable_for_fermi_levels_eV": null, "net_spin_μB": 0, "structure": "One Zr lies on a 6-fold site of Sc, with 6 O at 2.01 to 2.43 Å. A 6-fold site of Sc is empty, 3.18 Å from the Zr.", "energy_eV": {"HSE06": 124.631}, "of_which_Kumagai_Oba_correction_eV": 3.733}], "search": {"charges_tried": [-6, -5, -4, -3, -2, -1, 0, 1, 2], "r2SCAN_relaxations_in_the_small_cell": 562, "r2SCAN_relaxations_in_the_main_cell": 57, "HSE06_relaxations": 48}, "host_crystal": {"lattice": "relaxed in r²SCAN", "primitive_cell_Å": ["4.9176 4.9176 4.9176", "4.9176 -4.9176 -4.9176", "-4.9176 4.9176 -4.9176"], "atoms_Å": ["Sc 0.0000 0.0000 0.0000", "Sc 0.0000 4.9176 0.0000", "Sc 0.0000 0.0000 -4.9176", "Sc 4.9176 0.0000 0.0000", "Sc -2.1054 4.9176 -2.4588", "Sc 7.0231 0.0000 -2.4588", "Sc 2.1054 0.0000 -2.4588", "Sc 2.8122 4.9176 -2.4588", "Sc 2.4588 2.8122 0.0000", "Sc 2.4588 2.1054 -4.9176", "Sc 7.3764 2.1054 0.0000", "Sc -2.4588 2.8122 -4.9176", "Sc 0.0000 2.4588 -7.0231", "Sc 4.9176 2.4588 2.1054", "Sc 4.9176 2.4588 -2.8122", "Sc 0.0000 2.4588 -2.1054", "O 0.9392 1.3915 -3.6275", "O 3.9784 3.5261 -1.2901", "O -0.9392 3.5261 -3.6275", "O 5.8568 1.3915 -1.2901", "O 0.9392 8.4438 -1.2901", "O 3.9784 -3.5261 -3.6275", "O -0.9392 6.3091 -1.2901", "O 5.8568 -1.3915 -3.6275", "O 1.2901 5.8568 -3.5261", "O 3.6275 -0.9392 -1.3915", "O 1.2901 3.9784 -1.3915", "O 3.6275 0.9392 -3.5261", "O 3.6275 5.8568 3.5261", "O 1.2901 -0.9392 -8.4438", "O 3.6275 3.9784 1.3915", "O 1.2901 0.9392 -6.3091", "O 1.3915 6.2077 0.9392", "O 3.5261 -1.2901 -5.8568", "O 3.5261 6.2077 -0.9392", "O 1.3915 -1.2901 -3.9784", "O 3.5261 3.6275 -3.9784", "O 1.3915 1.2901 -0.9392", "O 1.3915 3.6275 -5.8568", "O 3.5261 1.2901 0.9392"], "static_permittivity_in_r2SCAN_xx_yy_zz": [15.6, 15.6, 15.6], "supercells": {"small": {"atoms": 80, "nearest_image_Å": 9.8}, "main": {"atoms": 160, "nearest_image_Å": 13.9, "matrix": [[1, 2, 1], [-2, -1, -1], [-1, 0, 1]], "k_point": [-0.02, -0.23, 0.5]}, "large": {"atoms": 320, "nearest_image_Å": 17}}}, "notes_on_the_results": {"notes_with_values_in_HSE06_unless_they_name_another_method": ["Zr_Sc–v_Sc(+2) has more bonds between the host's anions than at -2, so its further holes may be held by the rearranged host as much as by the defect.", "Zr_Sc–v_Sc(+1) has more bonds between the host's anions than at -2, so its further holes may be held by the rearranged host as much as by the defect.", "v_Sc(+2) has another spin within 0.1 eV, so its spin is undecided.", "v_Sc(+2) has more bonds between the host's anions than at -3, so its further holes may be held by the rearranged host as much as by the defect.", "v_Sc(+1) has another spin within 0.1 eV, so its spin is undecided.", "v_Sc(+1) has more bonds between the host's anions than at -3, so its further holes may be held by the rearranged host as much as by the defect.", "The search of v_Sc(+2) was cut short, or few of its relaxations ended as this defect, so a lower state may be missing.", "v_Sc(+3) has a state in which atoms of the host have joined or left their sites to take the further holes, which isn't counted. It would lie under the less positive charges for a Fermi level below 0.80 eV.", "In HSE06 the host traps a hole by itself, 0.19 eV from the band's edge, so a further one that a defect holds no more than 0.05 eV deeper isn't counted."]}, "run_times": ["search of many r²SCAN relaxations, four at a time, in the small cell, 14 runs (79 to 80 atoms): 790 to 2,935 s each on 16 vCPUs (AMD EPYC, Intel Xeon).", "r²SCAN relaxation, in the main cell, 58 runs: 52 to 582 s each on 8 vCPUs (AMD EPYC).", "HSE06 band edges, in the primitive cell (40 atoms): 11 s on 32 vCPUs (AMD EPYC).", "r²SCAN band edges, in the primitive cell, 2 runs (40 atoms): 11 to 17 s each on 32 vCPUs (AMD EPYC).", "HSE06 relaxation, in the main cell, 49 runs: 6 to 32 s each on one H100.", "r²SCAN relaxation, in the large cell, 6 runs: 5 to 13 s each on one H100.", "PBE0 relaxation, in the main cell, 6 runs: 6 to 10 s each on one H100.", "PBE0 band edges, in the primitive cell (40 atoms): 13 s on 32 vCPUs (AMD EPYC)."]}